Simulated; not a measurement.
{"formula": "KTaO3", "space_group": "Pm-3m", "property": "the elastic constants, and the bulk, shear and Young's moduli", "method": {"name": "small strains, starting from the crystal as relaxed in rev-vdW-DF2", "program": "VASP 6.6.1", "run_in": "rev-vdW-DF2", "as_run": ["VASP strained the relaxed crystal, in rev-vdW-DF2."], "in_general": "The cell is strained slightly along each independent direction, its atoms are relaxed, and the elastic constants are read from the stresses, in the ground state's own method and magnetic order. The moduli are Hill's means for a dense polycrystal at 0 K. They say how a perfect crystal gives at first, and nothing of when it yields or breaks. Our DFT code, VASP or ABINIT gives the forces and stresses, and our own scripts fit the constants to them. Outside our DFT code they also relax the atoms, and they correct VASP's stress for its cutoff."}, "notes": ["VASP strained the relaxed crystal, in rev-vdW-DF2."], "structure": {"cell": {"a": 4.004}, "sites": [["K", "1a", 0, 0, 0], ["Ta", "1b", 0.5, 0.5, 0.5], ["O", "3c", 0, 0.5, 0.5]], "relaxed_in": "rev-vdW-DF2", "starting_structure": "a measured one from the Crystallography Open Database"}, "values": {"bulk_modulus_in_GPa": 198, "shear_modulus_in_GPa": 127, "Young's_modulus_in_GPa": 315}, "notes_on_the_results": {"notes": ["Elastic constants in GPa (atoms relaxed under strains of about 1%): C₁₁ = 441, C₁₂ = 76.3, C₄₄ = 100.", "A polycrystal, by Hill's mean: bulk modulus 198 GPa, shear modulus 127 GPa, Young's modulus 315 GPa, Poisson's ratio 0.23."]}, "run_times": {"this_calculation": ["The learned potential PET-OMat, finite-difference Hessian to precondition DFT's relaxation, 2 runs (5 atoms): 1 s each on 4 vCPUs (AMD EPYC).", "VASP, rev-vdW-DF2 relaxation in a fixed cell for the elastic constants, 2 runs (5 atoms, 7×7×7 k-mesh, 1 step): 36 to 37 s each on 16 vCPUs (AMD EPYC).", "Together these used 20 vCPU-minutes."]}}